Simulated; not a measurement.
{"material": "CuSn with Al on 2 of 10 Sn sites", "family": "alloyed compounds of solder joints and wire bonds", "design": {"compound": "CuSn", "pad_additive": "none", "pad_percent": 20, "solder_additive": "Al", "solder_percent": 20}, "formula": "Cu5Sn4Al", "started_from": "a structure of the plain compound from a list of calculated crystals, which a learned potential may have relaxed", "space_group_of_that_start": "P6_3/mmc", "method": "r²SCAN, at 0 K, with the cell and atoms relaxed and without spin–orbit coupling", "check_against_measurements": {"summary": "For plain compounds the change of volume passed its check against diffraction, where differences between two missed by 1.6 percentage points (root mean square, 106 crystals), or 2.1 for those of Fe and Co (19). So did an additive's effect on it in alloys without Fe or Co, missing by 0.8 in 10 series. The heat was compared with calorimetry on 52 crystals, and on 11 additions, whose effects it missed by 3.7 kJ for each mole of atoms, against a bar of 2.5, and the energy above rivals is unchecked.", "properties": {"change of volume": {"bar": "missed, with an error in an additive's effect of 1.01 percentage points in alloys with Fe or Co, the only ones that missed, against a bar of 1 and 1.7 for predicting no change", "least_change_taken_as_resolved": "2.2 percentage points"}, "heat of reaction": {"bar": "missed, with an error in a change of 11 kJ for each mole of atoms, against a bar of 8 and 27 for predicting no change", "least_change_taken_as_resolved": "11.1 kJ/mol of atoms"}}}, "warnings": "The compound is in the lowest of the ordered structures that were tried, which isn't always the one that is known, and it may form only when hot or under pressure. Most measured compounds of Cu, Ni, Fe and Co give out more heat than is calculated, so a positive heat needn't mean that one doesn't form. The rivals are the elements and a list of binary compounds, calculated in the same way, with no solid solutions or ternary compounds. Phonons aren't tested.", "volume_change_on_forming_from_the_solid_elements_percent": -2.86, "heat_of_formation_kJ_per_mole_of_atoms": -4.28, "energy_above_its_rivals_kJ_per_mole_of_atoms": 5.67, "rivals_lowest_mixture_by_shares_of_the_atoms": {"Sn": 0.125, "Cu9Al4": 0.325, "CuSn": 0.55}, "largest_move_of_an_atom_on_relaxing_angstrom": 0.14, "largest_strain_of_the_cells_shape_percent": 0.7, "passes_the_test_of_stability": false, "test_of_stability": "On relaxing, no atom moves by over 0.6 Å and the cell's shape strains by at most 12%. The crystal also lies at most 5 kJ for each mole of atoms above its rivals, or, if the compound without additives already lies above its own rivals, at most 5 kJ more than that.", "volume_cubic_angstrom_per_atom": 17.812, "density_g_per_cm3": 7.641, "structure_before_relaxing": {"cell_angstrom": [[7.8913, -3.5402, 0.0], [7.8913, 3.5402, 0.0], [-0.0497, 0.0, 6.4329]], "symbols": ["Cu", "Cu", "Al", "Sn", "Cu", "Cu", "Sn", "Al", "Cu", "Cu", "Sn", "Sn", "Cu", "Cu", "Sn", "Sn", "Cu", "Cu", "Sn", "Sn"], "fractional_positions": [[0.3, 0.8, 0.9], [0.4, 0.9, 0.2], [0.41667, 0.58333, 0.25], [0.18333, 0.01667, 0.55], [0.7, 0.2, 0.1], [0.8, 0.3, 0.4], [0.81667, 0.98333, 0.45], [0.58333, 0.41667, 0.75], [0.9, 0.4, 0.7], [0.0, 0.5, 0.0], [0.01667, 0.18333, 0.05], [0.78333, 0.61667, 0.35], [0.1, 0.6, 0.3], [0.2, 0.7, 0.6], [0.21667, 0.38333, 0.65], [0.98333, 0.81667, 0.95], [0.5, -0.0, 0.5], [0.6, 0.1, 0.8], [0.61667, 0.78333, 0.85], [0.38333, 0.21667, 0.15]]}, "structure_after_relaxing": {"cell_angstrom": [[7.9018, -3.5038, 0.0052], [7.9018, 3.5038, 0.0052], [-0.0456, 0.0, 6.4333]], "symbols": ["Cu", "Cu", "Al", "Sn", "Cu", "Cu", "Sn", "Al", "Cu", "Cu", "Sn", "Sn", "Cu", "Cu", "Sn", "Sn", "Cu", "Cu", "Sn", "Sn"], "fractional_positions": [[0.31325, 0.77998, 0.90656], [0.39522, 0.89886, 0.20045], [0.41564, 0.58436, 0.25], [0.18397, 0.00989, 0.54974], [0.68675, 0.22002, 0.09344], [0.77998, 0.31325, 0.40656], [0.81603, 0.99011, 0.45026], [0.58436, 0.41564, 0.75], [0.89886, 0.39522, 0.70045], [-0.0, 0.5, 0.0], [0.00989, 0.18397, 0.04974], [0.78117, 0.61397, 0.34906], [0.10114, 0.60478, 0.29955], [0.22002, 0.68675, 0.59344], [0.21883, 0.38603, 0.65094], [0.99011, 0.81603, 0.95026], [0.5, 0.0, 0.5], [0.60478, 0.10114, 0.79955], [0.61397, 0.78117, 0.84906], [0.38603, 0.21883, 0.15094]]}, "additives_sites": "One ordered arrangement, the lowest that the learned potential PET-MAD found on relaxing candidates. It also gave the starting volume.", "unused_percentage": "Where the design's additive is \"none\", nothing is added, and the percentage beside it has no effect.", "run_times": ["search of arrangements with the learned potential PET-MAD, 2 runs (20 atoms): 27 to 34 s each on 16 vCPUs (AMD EPYC).", "r²SCAN relaxation of the cell, 3 runs (20 atoms): 91 to 620 s each on 16 vCPUs (AMD EPYC, Intel Xeon).", "r²SCAN bands in the DFT code (20 atoms): 56 s on 16 vCPUs (AMD EPYC)."]}